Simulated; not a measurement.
{"formula": "Na2MoO2F4", "space_group": "P2_1/c", "property": "effective masses", "method": {"name": "r²SCAN without spin–orbit coupling or phonons, as the bare bands' conductivity masses, averaged over each edge's carriers at 300 K", "program": "The DFT code and BoltzTraP2 26.3.1"}, "notes": ["A carrier's mass is the harmonic mean over directions.", "The distance to the next band is the least at one k-point, among the states within 0.1 eV of the edge.", "A density-of-states mass gives the effective density of states at 300 K, and can lie under the conductivity mass where a band isn't parabolic.", "Values are capped at 50 mₑ. A heavier mass is only rough, and the interpolation's noise can make it far too light.", "Coordinates of k are in the reciprocal axes of the conventional cell.", "The remaining notes are on the crystal's structure and ground state.", "In a wide-gap oxide of Ti, V, Nb, Ta, Mo or W, the gap in r²SCAN is typically 0 to 15% below the measured edge of absorption, by our tests."], "caution": "Some of these results are doubtful; see the notes after them.", "values": {"electron_mass_mₑ": "over 50", "electron_masses_by_direction_mₑ": {"at 7° from the normal to the bc plane": "over 50", "along b": "over 50", "at 7° from c": "over 50"}, "electron_density_of_states_mass_mₑ": 27, "effective_density_of_conduction_states_at_300_K_per_cm3": 3.6e+21, "conduction_bottom_at": "near k = (0.49, 0.23, 0.01)", "distance_to_the_next_conduction_band_eV": 0.0, "hole_mass_mₑ": 12, "hole_masses_by_direction_mₑ": {"at 10° from a": 8.6, "along b": 12, "at 10° from the normal to the ab plane": 21}, "hole_density_of_states_mass_mₑ": 7.9, "effective_density_of_valence_states_at_300_K_per_cm3": 5.5e+20, "valence_top_at": "zone-boundary point k = (0.5, 0, 0)", "distance_to_the_next_valence_band_eV": 0.0}, "structure": {"cell": {"a": 5.483, "b": 5.68, "c": 16.327, "beta": 91.35}, "sites": [["Na", "4e", 0.2276, 0.2233, 0.119], ["Na", "4e", 0.2399, 0.7205, 0.7492], ["Mo", "4e", 0.2783, 0.2219, 0.3824], ["O", "4e", 0.1685, 0.2368, 0.4785], ["O", "4e", 0.4503, 0.6309, 0.6108], ["F", "4e", 0.0159, 0.5339, 0.1644], ["F", "4e", 0.0863, 0.0169, 0.8374], ["F", "4e", 0.3554, 0.172, 0.2563], ["F", "4e", 0.409, 0.5917, 0.8879]], "relaxed_in": "r²SCAN", "starting_structure": "a calculated one from the Materials Cloud three-dimensional crystals database, as copied in the data set Massive Atomic Diversity"}, "ground_state": {"method": "r²SCAN", "program": "dft", "energy_above_hull_meV_per_atom": 0, "magnetic_order": "none"}, "notes_on_the_results": {"notes": ["Electrons, whose edge lies at a point near k = (0.49, 0.23, 0.01): 85 mₑ at 7° from the normal to the bc plane, 110 along b and 130 at 7° from c, with a harmonic mean of 110. Their density-of-states mass, with all bands and valleys, is 27.2 mₑ. At the edge's own wavevector, the next band lies 0.04 eV higher. Among the states within 0.1 eV of the edge, that vertical distance falls to zero."], "on_the_method": {"known_error": "We have no test on bands as narrow as its electrons' and holes', whose masses depend strongly on the functional, and whose real carriers often hop as small polarons."}}, "run_times": {"this_property": ["r²SCAN single point with band energies, 5 runs (36 atoms, 18 k-points): from 11 s (bands at 38 k-points) to 84 s (bands at 320 k-points) on 16 vCPUs (AMD EPYC), summing to 3.9 min.", "r²SCAN single point with band energies (36 atoms, 18 k-points, bands at 1 k-point): 15 s on 4 vCPUs (AMD EPYC).", "BoltzTraP2, band interpolation and Boltzmann transport (36 atoms, 12 bands, 217 irreducible k-points): 7 s on 4 vCPUs (AMD EPYC).", "Together these used 63 vCPU-minutes."]}}